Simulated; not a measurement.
{"formula": "YTiP", "space_group": "P4/nmm", "property": "magnetic moments under pressure", "method": {"name": "r²SCAN, from cells of slightly less and more volume with the shape and atoms relaxed, at 0 K", "program": "dft", "known_error": "In our tests of r²SCAN on three strongly magnetic metals, the net moment's fall with pressure was within 12% of the measured one in two of them, but three times too small in YFe₂, and in 29 crystals whose d ln m/d ln V was 1 or more, another meta-GGA found no magnetic order in half, and typically differed by a factor of two in the rest."}, "notes": ["The remaining notes are on the crystal's structure and ground state.", "r²SCAN can give a metal moments that are too large, or that the real one lacks, and can choose the wrong order."], "structure": {"origin_choice": 2, "cell": {"a": 3.87, "c": 7.587}, "sites": [["Y", "2c", 0.25, 0.25, 0.3528], ["Ti", "2a", 0.75, 0.25, 0], ["P", "2c", 0.25, 0.25, 0.768]], "relaxed_in": "r²SCAN", "starting_structure": "a calculated one from the Open Quantum Materials Database"}, "values": {"log_moment_slope_with_log_volume": 1.47, "hydrostatic_bulk_modulus_GPa": 105}, "ground_state": {"method": "r²SCAN", "program": "dft", "energy_above_hull_meV_per_atom": 20, "magnetic_order": "ferromagnetic"}, "notes_on_the_results": {"notes": ["With 2% less and more volume (steps of 0.02 in ln V), and the shape and atoms relaxed, in the same magnetic order, the pressure changes by +2.21 and −1.98 GPa, which is a bulk modulus of 105 GPa. Each 1% of volume changes a by 0.27% and c by 0.47%.", "The integral of the spin density's size, which is 0.21 μB per atom, changes by −3.14% when squeezed and by +2.72% when stretched, so d ln m/d ln V is 1.47. The net moment changes by −0.019 and +0.016 μB per formula unit."]}, "run_times": {"this_property": ["r²SCAN relaxation in a fixed cell, 5 runs (6 atoms, 810 k-points, spin-polarised): from 10 s (2 steps) to 18 s (4 steps) on 16 vCPUs (AMD EPYC), summing to 64 s."]}}